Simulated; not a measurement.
{"formula": "Pd2AgZn", "space_group": "P4/mmm", "property": "phonon-limited electrical resistivity", "method": {"name": "Harmonic phonons and their coupling to the electrons by linear response in r²SCAN, without spin–orbit coupling, and then the Boltzmann equation, whose result our own script scales to the converged plasma energy", "program": "dft", "known_error": "In our tests it gave 0.35 to 1.6 times the measured resistivities of 37 compounds, and typically 0.85 times."}, "notes": ["The mesh of phonons stands for a supercell 11 Å wide. The electrons' smearing of 0.4 eV, with which the phonons were calculated, can hide a weak charge-density wave. For the sums over the Fermi surface, the phonons and their coupling were interpolated onto a much denser mesh.", "The resistivity that is given without an axis is the inverse of the conductivity's mean over directions, the mean free path is a mean too, and the plasma energy a root mean square.", "The mean free path isn't scaled to the converged plasma energy, and its convergence with the mesh for the Fermi surface wasn't checked. With an eighth of the points on the mesh for the Fermi surface, the resistivity comes out within 1%, and the wire's differs by under 1%. The full mesh's density of states is within 3% of the converged one. The phonons' own mesh wasn't refined. At q = (0, 0, 0.5), q = (0.5, 0, 0), q = (0.5, 0, 0.5) and q = (0.5, 0.5, 0) in the reciprocal axes of the cell that is given, where a distortion would double the primitive cell, the phonons are merely interpolated, so an instability there could be missed.", "In our tests on 20 superconductors, λ in r²SCAN was typically 1.5 times the value inferred from experiment."], "values": {"resistivity_300K_microohm_cm": 2.8, "resistivity_by_axis_300K_microohm_cm": {"a": 2.7, "c": 2.9}, "resistivity_rise_300K_percent_per_K": 0.35, "resistivity_77K_microohm_cm": 0.5, "resistivity_of_8nm_wire_along_best_of_three_axes_300K_microohm_cm": 20, "current_weighted_mean_free_path_300K_nm": 47, "drude_lifetime_300K_fs": 40, "electronic_thermal_conductivity_by_wiedemann_franz_300K_W_per_m_K": 260, "plasma_energy_eV": 6.6, "plasma_energy_by_axis_eV": {"a": 6.5, "c": 6.7}, "root_mean_square_fermi_speed_1e6_m_per_s": 1.04, "states_of_both_spins_at_fermi_level_per_eV_per_atom": 0.23, "electron_phonon_coupling_lambda": 0.11, "transport_electron_phonon_coupling": 0.11, "phonon_energy_below_which_half_of_the_transport_coupling_lies_meV": 14, "phonon_energy_below_which_half_of_the_resistivity_at_77K_lies_meV": 12}, "structure": {"cell": {"a": 2.955, "c": 6.864}, "sites": [["Pd", "2g", 0, 0, 0.2777], ["Ag", "1c", 0.5, 0.5, 0], ["Zn", "1d", 0.5, 0.5, 0.5]], "relaxed_in": "r²SCAN", "starting_structure": "a calculated one from the Open Quantum Materials Database"}, "ground_state": {"method": "r²SCAN", "program": "dft", "energy_above_hull_meV_per_atom": 0, "magnetic_order": "none"}, "notes_on_the_results": {"notes": ["In μΩ cm, the resistivity is 1207 times the transport coupling, λ_tr, over the square of the plasma energy in eV, times 0.97 for how fully 300 K excites the phonons, and times 0.96 for the rest: the current favours the states that scatter least, and the bands change within kT of the Fermi level. The rise with temperature and the value at 77 K are by Ziman's formula, which at 77 K lay 10 to 80% above the full Boltzmann equation in our tests.", "The wire is a square one along c, the best of three directions at right angles, whose walls scatter every electron diffusely. Wires in other directions may differ: in our two tests on cubic metals, they gave up to 7% more in NiAl, and about twice as much in ReO₃."]}, "run_times": {"this_property": ["r²SCAN single point (4 atoms, 144 k-points): 4 s on 4 vCPUs (AMD EPYC).", "r²SCAN relaxation (4 atoms, 600 k-points, 7 steps): 9 s on 4 vCPUs (AMD EPYC).", "r²SCAN relaxation (4 atoms, 3,468 k-points, 6 steps): 24 s on 16 vCPUs (AMD EPYC).", "r²SCAN DFPT electron–phonon coupling with its ground state, Boltzmann resistivity and Eliashberg equations (4 atoms, 486 k-points, 18-point q-mesh, 9,216-point fine k- and q-mesh): 38 min on 16 vCPUs (Intel Xeon).", "Together these used 10 vCPU-hours."]}}